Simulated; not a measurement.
{"formula": "Na4Y3SbTe8", "space_group": "R-3m", "property": "electric field gradients and quadrupole couplings", "method": {"name": "r²SCAN+rVV10", "program": "dft", "known_error": "In our tests on 74 crystals, 83 quadrupole couplings of various elements lay typically 10% from the measured ones, and within 25% four times in five, though small ones can be far off."}, "notes": ["The gradients are for atoms at rest. Vzz is the tensor's principal value of largest size. A coupling is the size of eQVzz/h, for the isotope's tabulated quadrupole moment Q (Stone, IAEA, INDC(NDS)-0833, 2021). A site's number counts its element's sites in the structure's order.", "Spin–orbit coupling is left out, which can move the gradients at and beside Sb and Te. In our tests it moved some heavy elements' by next to nothing, and Bi's in Bi₂Se₃ by over half.", "The remaining notes are on the crystal's structure and ground state.", "The gap in r²SCAN+rVV10 is typically 20 to 30% too narrow, by our tests.", "With spin–orbit coupling a gap in r²SCAN+rVV10 is usually too narrow, so it needn't be nearer the real one than the gap without."], "caution": "Some of these results are doubtful; see the notes after them.", "structure": {"cell": {"a": 8.81, "c": 22.248}, "sites": [["Na", "3a", 0, 0, 0], ["Na", "9e", 0.5, 0, 0], ["Y", "9d", 0.5, 0, 0.5], ["Sb", "3b", 0, 0, 0.5], ["Te", "6c", 0, 0, 0.2452], ["Te", "18h", 0.1659, 0.8341, 0.5781]], "relaxed_in": "r²SCAN+rVV10", "starting_structure": "a calculated one from the Alexandria database"}, "values": {"sites": {"Na1": {"Vzz_1e21_V_per_m2": -0.062, "asymmetry": 0.0, "isotope": "23Na", "quadrupole_coupling_size_MHz": 0.155, "highest_NQR_line_MHz": 0.078}, "Na2": {"Vzz_1e21_V_per_m2": -0.069, "asymmetry": 0.4, "isotope": "23Na", "quadrupole_coupling_size_MHz": 0.173, "highest_NQR_line_MHz": 0.089}, "Y": {"Vzz_1e21_V_per_m2": -0.38, "asymmetry": 0.98}, "Sb": {"Vzz_1e21_V_per_m2": -2.63, "asymmetry": 0.0, "Vzz_axis": "along c", "isotope": "121Sb", "quadrupole_coupling_size_MHz": 34.6, "highest_NQR_line_MHz": 10.4}, "Te1": {"Vzz_1e21_V_per_m2": -0.52, "asymmetry": 0.0}, "Te2": {"Vzz_1e21_V_per_m2": 23.7, "asymmetry": 0.03}}}, "ground_state": {"method": "r²SCAN+rVV10", "program": "dft", "energy_above_hull_meV_per_atom": 3, "magnetic_order": "none"}, "notes_on_the_results": {"notes": ["By Löwdin's projections, Sb's p orbital along the axis of Vzz holds 0.87 electrons, and the two across it 0.84 each on average. These counts move charge from anions to cations, so they compare only between sites with like neighbours, and to about 0.03 electron. In our tests an imbalance of under 0.2 electron followed the gradient poorly.", "Where the asymmetry is near 1, Vzz's sign and axis say little."]}, "run_times": {"this_property": ["r²SCAN+rVV10 single point with electric field gradients (16 atoms, 108 k-points): 20 s on 16 vCPUs (Intel Xeon).", "r²SCAN+rVV10 single point (16 atoms, 108 k-points): 15 s on 16 vCPUs (Intel Xeon).", "Together these used 9.3 vCPU-minutes."]}}